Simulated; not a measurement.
{"formula": "Cs3Bi2Br9", "space_group": "P-3m1", "property": "Seebeck coefficient against doping and temperature", "of": {"carriers": "electrons"}, "method": {"name": "Boltzmann equation at a constant relaxation time, on r²SCAN's bands with spin–orbit coupling and without rVV10", "program": "The DFT code and BoltzTraP2 26.3.1", "known_error": "In our only tests with gaps over 1 eV in r²SCAN, on three oxides and TiCoSb, whose gaps reach 2.2 eV, it fell short of all 14 measured coefficients, typically by a third. Our checks add no k-points between the lines that a note describes, so a value can occasionally be off by several times what they show, above all where many bands cross near an edge, as in a supercell."}, "notes": ["Each mass is that of one parabolic band with as many electrons and the same conductivity or Seebeck coefficient.", "The values without an axis are for grains of all orientations side by side.", "While one sign of carrier conducts, the coefficient depends on how the relaxation time changes with energy, and not on its length. The second set of values has scattering in proportion to the density of states, which in doped crystals missed measurements by more, nearly always falling short, and sometimes had the wrong sign.", "The highest power factor is sought among the dopings of 10¹⁷ to 10²¹ per cm³ that give the coefficient the carriers' own sign, and leave the Fermi level within 0.5 eV of the gap.", "Doping only moves the Fermi level in the static crystal's bands, which is crude at 10²¹ per cm³. Phonon drag and polarons are left out, and whether the crystal can be so doped or so heated isn't calculated.", "The remaining notes are on the crystal's structure and ground state.", "Without spin–orbit coupling, the gap in r²SCAN+rVV10 of a compound of Pb, Bi or Po can be far wider than the real one, as it is in PbTe and Bi₂Te₃.", "With spin–orbit coupling a gap in r²SCAN+rVV10 is usually too narrow, so it needn't be nearer the real one than the gap without."], "values": {"net_doping_per_cm3": [1e+18, 1e+19, 1e+20, 1e+21], "seebeck_coefficient_microvolt_per_K": {"300 K": [-460, -267, -110, -22], "600 K": [-563, -366, -183, -40], "900 K": [-615, -418, -226, -52]}, "seebeck_coefficient_with_scattering_by_density_of_states_microvolt_per_K": {"300 K": [-400, -208, -56, -8], "600 K": [-496, -300, -123, -15], "900 K": [-554, -357, -170, -23]}, "seebeck_coefficient_by_axis_microvolt_per_K": {"a": {"300 K": [-466, -273, -118, -23], "600 K": [-572, -376, -192, -43], "900 K": [-624, -426, -234, -55]}, "c": {"300 K": [-444, -250, -83, -6], "600 K": [-527, -330, -144, -11], "900 K": [-574, -377, -184, -20]}}, "conductivity_over_relaxation_time_1e18_per_ohm_m_s": {"300 K": [0.034, 0.33, 2.9, 18], "600 K": [0.028, 0.28, 2.6, 17], "900 K": [0.024, 0.24, 2.3, 16]}, "conductivity_over_relaxation_time_by_axis_1e18_per_ohm_m_s": {"a": {"300 K": [0.037, 0.37, 3.4, 25], "600 K": [0.033, 0.33, 3.2, 23], "900 K": [0.03, 0.3, 2.9, 21]}, "c": {"300 K": [0.026, 0.26, 1.9, 5.3], "600 K": [0.018, 0.18, 1.4, 4.9], "900 K": [0.013, 0.13, 1.1, 4.5]}}, "undoped_seebeck_coefficient_microvolt_per_K": {"900 K": -238}, "undoped_seebeck_coefficient_with_scattering_by_density_of_states_microvolt_per_K": {"900 K": -744}, "undoped_seebeck_coefficient_by_axis_microvolt_per_K": {"a": {"900 K": -553}, "c": {"900 K": 438}}, "undoped_conductivity_over_relaxation_time_1e18_per_ohm_m_s": {"900 K": 4.4e-05}, "undoped_conductivity_over_relaxation_time_by_axis_1e18_per_ohm_m_s": {"a": {"900 K": 4.5e-05}, "c": {"900 K": 4.2e-05}}, "undoped_carriers_of_each_sign_per_cm3": {"900 K": 1100000000000000.0}, "fermi_level_above_the_conduction_band_bottom_eV": {"300 K": [-0.07, -0.01, 0.08, 0.34], "600 K": [-0.21, -0.09, 0.05, 0.33], "900 K": [-0.37, -0.19, 0.0, 0.32]}, "conductivity_mass_in_electron_masses": {"300 K": [0.84, 0.85, 0.97, 1.6], "600 K": [1.0, 1.0, 1.1, 1.6], "900 K": [1.2, 1.2, 1.2, 1.8]}, "seebeck_mass_in_electron_masses": {"300 K": [0.77, 0.78, 0.87, 0.72], "600 K": [0.86, 0.86, 0.89, 0.67], "900 K": [0.86, 0.86, 0.86, 0.58]}, "highest_power_factor_over_relaxation_time_1e10_W_per_m_K2_s": {"300 K": 3.5, "600 K": 9.0, "900 K": 13}, "doping_at_that_power_factor_per_cm3": {"300 K": 9e+19, "600 K": 2e+20, "900 K": 2e+20}, "seebeck_coefficient_at_that_power_factor_microvolt_per_K": {"300 K": -116, "600 K": -151, "900 K": -169}, "gap_of_these_bands_eV": 1.92}, "structure": {"cell": {"a": 7.896, "c": 9.798}, "sites": [["Cs", "1a", 0, 0, 0], ["Cs", "2d", "1/3", "2/3", 0.336], ["Bi", "2d", "1/3", "2/3", 0.8068], ["Br", "3e", 0.5, 0, 0], ["Br", "6i", 0.1638, 0.8362, 0.6593]], "relaxed_in": "r²SCAN+rVV10", "starting_structure": "a measured one from the Crystallography Open Database"}, "ground_state": {"method": "r²SCAN+rVV10", "program": "dft", "energy_above_hull_meV_per_atom": 0, "magnetic_order": "none"}, "notes_on_the_results": {"notes": ["The bands have a gap of 1.92 eV, against a gap of 2.78 eV without spin–orbit coupling.", "Within 0.3 eV of their bottom, the conduction bands have minima at A (one valley). Valleys with a barrier of under 15 meV between them count as one. Where two bands cross, the interpolation can make the crossing look like a valley.", "The sums count the calculated bands' states within 1.2 eV of the band edges, with BoltzTraP2's limit on the Fermi function's argument (fd._FD_XMAX) set to 60. For the second set, our script finds the mean squared velocity at each energy in bins of 0.005 meV, on up to eight randomly shifted k-meshes.", "BoltzTraP2 interpolated the bands from 230 k-points that symmetry leaves distinct, and misses further points near the edges by about 1 meV. The crystal's lattice planes lie up to 9.8 Å apart, so each k-point near a band edge was put on a line of 16 across the zone, at right angles to those planes. As a check, the sums were repeated with lines of half as many, and with a Fourier series that is smoother from one line to the next, each time with other random shifts. That changes the given tables of Seebeck coefficients and conductivities by 1% or less, with a coefficient's size taken as at least 86 μV/K and at most 500.", "The undoped values hang on the gap, and the coefficient above all on the assumption that electrons and holes have the same relaxation time. At 900 K they hold only for a perfect crystal, since a real one's defects can outnumber so few carriers. At 300 and 600 K so few carriers cross the gap that they aren't given."]}, "run_times": {"this_property": ["r²SCAN single point, 2 runs (14 atoms): 8 s (18 k-points) and 23 s (100 k-points) on 4 vCPUs (AMD EPYC).", "r²SCAN single point with band energies (14 atoms, 18 k-points, bands at 45 k-points): 11 s on 16 vCPUs (AMD EPYC).", "r²SCAN single point with band energies (14 atoms, 18 k-points, bands at 15 k-points): 18 s on 4 vCPUs (AMD EPYC).", "r²SCAN+SOC single point with band energies, 3 runs (14 atoms, 18 k-points): from 17 s (bands at 14 k-points) to 65 s (bands at 80 k-points) on 16 vCPUs (Intel Xeon), summing to 1.8 min.", "r²SCAN+SOC single point with band energies (14 atoms, 18 k-points, bands at 157 k-points): 87 s on 16 vCPUs (Intel Xeon).", "BoltzTraP2, band interpolation and Boltzmann transport, 3 runs (14 atoms, 12 bands): from 10 s (158 irreducible k-points) to 12 s (230 irreducible k-points) on 4 vCPUs (AMD EPYC), summing to 34 s.", "BoltzTraP2, band interpolation and search for valleys (14 atoms, 12 bands, 79 irreducible k-points): 1 s on 4 vCPUs (AMD EPYC).", "Together these used 61 vCPU-minutes."]}}